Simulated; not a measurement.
{"formula": "LiTaSiO5", "space_group": "C2/c", "property": "orbital make-up of the electronic states", "method": {"name": "r²SCAN, with Löwdin's projections of the states", "program": "our DFT code", "known_error": "In our tests on 61 crystals, our DFT code and VASP agreed within 0.05 eV on a centre and 1 point on a share nine times in ten, but another choice of orbitals often changes a share by 10 to 60% of itself, and typically moves a centre by 0.1 eV, or by 0.3 for an early metal's d and 0.7 for a metal's p."}, "notes": ["Our DFT code projects the states on free atoms' orbitals, made orthogonal by Löwdin's method, and our own script averages over energy, so counts and shares are approximate.", "A shell's centre is the mean energy of the middle 80% of its filled states, over all its element's atoms, and its marks are the means around their 10% and 90% points. Its count includes its share of the bonds, so a formally empty shell has one too.", "What a shell has below the lowest energy that is counted, as in the 2s bands of N, O and F, is left out, so its count can be short.", "Energies are from the valence-band top, and states are counted down to −12 eV. A shell may have gaps between its marks, so its centre is a mean and needn't be a level. Weight in a distant band can pull a mark far out, and the centre too.", "The shares of the highest filled and the lowest empty state are means over any states that are degenerate with them. Those within 0.3 eV can differ, since a flatter band nearby can outweigh that state.", "The rest of the states lies in shells that aren't named, such as most elements' outer s, or in no orbital, as between the atoms. Most metals' empty p shells aren't projected on, so their neighbours' counts and shares take in part of that weight.", "These states are calculated without spin–orbit coupling, which would split Ta 5d.", "The remaining notes are on the crystal's structure and ground state.", "In a wide-gap oxide of Ti, V, Nb, Ta, Mo or W, the gap in r²SCAN is typically 0 to 15% below the measured edge of absorption, by our tests."], "values": {"filled_shells": {"Ta 5d": {"electrons_per_atom": 2.3, "centre_eV": -3.82, "lower_mark_eV": -5.9, "upper_mark_eV": -1.8}, "Si 3p": {"electrons_per_atom": 0.8, "centre_eV": -4.06, "lower_mark_eV": -5.5, "upper_mark_eV": -1.7}, "O 2p": {"electrons_per_atom": 5.1, "centre_eV": -2.42, "lower_mark_eV": -5.3, "upper_mark_eV": -0.6}}, "shares_within_0.3_eV_of_the_valence_band_top_percent": {"O 2p": 98, "Ta 5d": 1, "the rest": 1}, "shares_within_0.3_eV_of_the_conduction_band_bottom_percent": {"Ta 5d": 81, "O 2p": 14, "Si 3p": 2, "the rest": 3}, "shares_of_the_highest_filled_state_percent": {"O 2p": 98, "Ta 5d": 1, "the rest": 1}, "shares_of_the_lowest_empty_state_percent": {"Ta 5d": 83, "O 2p": 11, "Si 3p": 3, "the rest": 3}}, "structure": {"cell": {"a": 7.423, "b": 7.949, "c": 7.421, "beta": 119.16}, "sites": [["Li", "4e", 0, 0.3166, 0.25], ["Ta", "4a", 0, 0, 0], ["Si", "4e", 0, 0.6422, 0.25], ["O", "4e", 0, 0.0761, 0.25], ["O", "8f", 0.0137, 0.2391, 0.5786], ["O", "8f", 0.1933, 0.488, 0.8542]], "relaxed_in": "r²SCAN", "starting_structure": "a calculated one from the Materials Cloud three-dimensional crystals database, as copied in the data set Massive Atomic Diversity"}, "ground_state": {"method": "r²SCAN", "program": "our DFT code", "energy_above_hull_meV_per_atom": 6, "magnetic_order": "none"}, "notes_on_the_results": {"notes": ["The remaining notes are on the crystal's structure and ground state.", "The crystal lies 6 meV per atom above another structure of this formula, a measured one (COD 1534486) in space group P2_1/c."]}, "run_times": {"this_property": ["Our DFT code, r²SCAN single point with density of states (16 atoms, 100 k-points, 1,089-point k-mesh for the density of states): 17 s on 16 vCPUs (AMD EPYC)."]}}